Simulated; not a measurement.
{"formula": "BaSe", "space_group": "Fm-3m", "property": "a first look at the phonon spectrum and its stability", "method": {"name": "harmonic phonons in a learned potential, starting from the crystal as relaxed in r²SCAN+rVV10", "program": "the learned potential PET-OMat", "settings": {"potential": "PET-OMat"}, "run_in": "PET-OMat", "by_quantity": ["standard entropy: PET-OMat, harmonic, on a structure that the potential relaxed and DFT didn't, at 298 K", "heat capacity: PET-OMat, harmonic, at constant volume, on a structure that the potential relaxed and DFT didn't, at 298 K", "highest phonon at Γ without LO–TO splitting: PET-OMat, harmonic, on a structure that the potential relaxed and DFT didn't"], "in_general": "The potential, and not DFT, relaxes the crystal. Force constants come from moving each atom in a supercell. A potential has no electric fields or spins, so the LO–TO splitting is missing. In PET-MAD, 14 of 217 non-magnetic crystals known at room temperature have imaginary modes, and nine in ten of the stable ones' entropies lie within 8% of measured ones (CRC Handbook; Robie and Hemingway, 1995). The potential gives the forces, and no DFT is run. Our own scripts relax the crystal, and find the force constants and frequencies at the calculated wavevectors. phonopy interpolates, and the scripts sum over its modes."}, "notes": ["Dispersion: every mode's frequency in cm⁻¹ along three lines from Γ, in the reciprocal axes of the conventional cell, up to the wave that doubles the primitive cell. A point with * is interpolated."], "values": {"has_no_imaginary_phonon_by_a_learned_potential": true, "lowest_optical_phonon_at_Γ_(negative_if_imaginary)_by_a_learned_potential_in_cm⁻¹": 99, "highest_phonon_at_Γ_without_the_LO_shift_by_a_learned_potential_in_cm⁻¹": 99, "lowest_phonon_among_the_waves_that_double_the_cell_(negative_if_imaginary)_by_a_learned_potential_in_cm⁻¹": 53, "most_imaginary_phonon_(negative_or_0_if_there_is_none)_by_a_learned_potential_in_cm⁻¹": 0, "top_of_the_phonon_spectrum_by_a_learned_potential_in_cm⁻¹": 159, "mean_phonon_frequency_by_a_learned_potential_in_cm⁻¹": 91, "ratio_of_the_lowest_phonon_gap's_upper_edge_to_its_lower_(1_if_there_is_no_gap)_by_a_learned_potential": 1, "zero-point_energy_by_a_learned_potential_in_meV_per_atom": 16.9, "vibrational_entropy_at_298_K_by_a_learned_potential_in_J/(K·mol_of_atoms)": 47.0, "harmonic_heat_capacity_at_298_K_by_a_learned_potential_in_J/(K·mol_of_atoms)": 24.5}, "structure": {"cell": {"a": 6.608}, "sites": [["Ba", "4a", 0, 0, 0], ["Se", "4b", 0.5, 0.5, 0.5]], "relaxed_in": "r²SCAN+rVV10", "starting_structure": "a measured one from the Crystallography Open Database"}, "notes_on_the_results": {"notes": ["Harmonic phonons in the learned potential PET-OMat, which learned PBE, from moving each atom in a supercell at least 23 Å across. The potential itself relaxed the crystal, to 37.37 Å³ per atom, and every value here is for that structure, which DFT didn't relax. The potential has no electric fields, so a polar insulator's LO–TO splitting is missing, and the top of its spectrum may be too low.", "Stability: no mode is imaginary at the wavevectors that were calculated, and the interpolation finds none between them, though it can miss a weak instability to a uniform strain.", "At Γ the optical modes are at 99 (×3) cm⁻¹. The whole spectrum's top is 159 cm⁻¹.", "On the zone's boundary, where a wave doubles the cell, the lowest mode at each point is 53 cm⁻¹ at X and 67 cm⁻¹ at L. The softest has 66% of its kinetic energy on Ba and 34% on Se, and moves the atoms mostly across the wavevector.", "The spectrum has no gap wider than 6 cm⁻¹.", "The mean frequency is 91 cm⁻¹. By element it is 80 for Ba and 102 for Se. At 298 K the root-mean-square displacement along one axis is 0.110 Å for Ba and 0.112 Å for Se.", "The zero-point energy is 16.9 meV per atom, and the vibrational free energy, with it, is −67 meV per atom at 298 K, −244 at 600 K and −539 at 1000 K. At 298 K the entropy is 47.0 and the heat capacity at constant volume 24.5 J/(K·mol of atoms), which is 98% of 3R. These leave out anharmonicity, thermal expansion and any part of the electrons or spins.", "Along (ζ, 0, 0), ζ = 0: 0 (×3), 99 (×3); ζ = 1/4*: 25 (×2), 46, 102 (×2), 136; ζ = 1/2: 38 (×2), 83, 103 (×2), 136; ζ = 3/4*: 50 (×2), 95, 103 (×2), 115; ζ = 1: 53 (×2), 87, 104 (×2), 112.", "Along (ζ, ζ, 0), ζ = 0: as above; ζ = 1/4: 31, 42, 59, 101, 102, 155; ζ = 1/2: 59, 67, 99, 100, 107, 132; ζ = 3/4: 63, 79, 83, 102, 111, 117; ζ = 1: 53 (×2), 87, 104 (×2), 112.", "Along (ζ, ζ, ζ), ζ = 0: as above; ζ = 1/8*: 26 (×2), 36, 101 (×2), 135; ζ = 1/4*: 47 (×2), 68, 102 (×2), 159; ζ = 3/8*: 62 (×2), 100 (×2), 102, 144; ζ = 1/2: 67 (×2), 99 (×2), 122, 131."]}, "run_times": {"this_calculation": ["The learned potential PET-OMat, relaxation, and finite-displacement phonons in a supercell (256 atoms, 12 displacements): 16 s on 4 vCPUs (AMD EPYC).", "phonopy, phonon spectrum and thermal properties from given force constants (2 atoms): 2 s on 4 vCPUs (AMD EPYC).", "phonopy, phonon dispersion from given force constants (2 atoms): 2 s on 4 vCPUs (AMD EPYC).", "Together these used 80 vCPU-seconds."]}}